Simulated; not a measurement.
{"formula": "TaCrP", "space_group": "Pnma", "property": "relaxed structure and formation energy", "method": {"name": "r²SCAN", "program": "dft", "known_error": "On magnetic metals in our tests, it missed measured formation enthalpies by 0.08 eV per atom and volumes by 2% on average. Its competing phases and elements may have used any of our builds. Put on one zero, their energies agreed within 0.13 meV per atom in nine of ten, but about one magnetic run in fifty ended in another state."}, "notes": ["A learned potential took the relaxation's first steps, and DFT finished it. No distortion of lower symmetry was looked for, except any that an order of spins or orbitals brings, so the crystal may be unstable against one.", "The values with spin–orbit coupling rest on a further run, with no atom moved and the spins started along c. All the others leave it out.", "The hull is built from a list of measured and predicted phases of these elements, in the same method. Most of those were relaxed by a learned potential and then loosely by DFT, which in a few left the potential's cell as it was.", "In our tests the cohesive energies of 22 transition metals missed by 0.4 eV per atom on average, and a compound carries its elements' errors in proportion.", "The states at the Fermi level are averaged over about 0.1 eV.", "The formation energy is relative to bcc Ta, antiferromagnetic bcc Cr and black P (measured enthalpies usually start from red P or else from white P, which lies higher).", "r²SCAN puts the magnetic metals Cr, Fe and Co too low in energy beside many of their compounds, so one that has been made can seem unstable, most of all where that element is among its competing phases. In our tests, the formation energies of CoSb, Co₂P, Zr₂Co, HfCo₂, FeGe, FeSi and Cr₃Si lay about 0.1 to 0.2 eV per atom above measured ones, but those of Pt's alloys with Cr or Fe (CrPt₃, FePt, FePt₃ and Fe₃Pt) lay about as far below.", "r²SCAN can give a metal moments that are too large, or that the real one lacks, and can choose the wrong order."], "structure": {"cell": {"a": 6.244, "b": 3.512, "c": 7.36}, "sites": [["Ta", "4c", 0.03, 0.25, 0.1719], ["Cr", "4c", 0.1435, 0.25, 0.5614], ["P", "4c", 0.2695, 0.25, 0.8688]], "relaxed_in": "r²SCAN", "before_relaxation": {"source": "a calculated one from the Materials Project", "space_group": "Pnma", "cell": {"a": 6.248, "b": 3.514, "c": 7.361}, "sites": [["Ta", "4c", 0.0298, 0.25, 0.1718], ["Cr", "4c", 0.1436, 0.25, 0.5612], ["P", "4c", 0.2695, 0.25, 0.8684]]}}, "values": {"formation_energy_eV_per_atom": -0.691, "energy_above_hull_meV_per_atom": 0, "cohesive_energy_eV_per_atom": 5.63, "band_gap_eV": 0.0, "states_at_fermi_level_per_eV_per_atom": 0.38, "unenhanced_sommerfeld_coefficient_mJ_per_K2_per_mol_of_atoms": 0.89, "density_g_per_cm3": 10.86, "volume_Å3_per_atom": 13.45, "magnetic_order": "ferromagnetic", "kind_of_order_is_decided_in_this_method": true, "net_moment_μB_per_formula_unit": 1.81, "formation_energy_with_spin_orbit_eV_per_atom": -0.689, "band_gap_with_spin_orbit_eV": 0.0, "states_at_fermi_level_with_spin_orbit_per_eV_per_atom": 0.38, "dimensions_of_bonding": 3, "is_polar": false, "nearest_neighbours_Å": {"Cr–P": 2.32, "Ta–P": 2.58}, "neighbours": {"Ta": "5 P (2 at 2.58, 2 at 2.60 and 1 at 2.69 Å), 6 Cr at 2.81 to 2.96 Å and 4 Ta (2 at 3.10 and 2 at 3.33 Å)", "Cr": "4 P (2 at 2.32 and 2 at 2.39 Å), 2 Cr at 2.67 Å and 6 Ta at 2.81 to 2.96 Å [CrP₄ tetrahedron, angles 97 to 120°]", "P": "4 Cr (2 at 2.32 and 2 at 2.39 Å) and 5 Ta (2 at 2.58, 2 at 2.60 and 1 at 2.69 Å)"}, "lowest_mixture_of_other_formulas": [{"formula": "TaP", "space_group": "I4_1md", "share_of_atoms": 0.667, "formation_energy_eV_per_atom": -1.028, "structure_is_from": "the Materials Project"}, {"formula": "Cr", "share_of_atoms": 0.333}], "energy_above_that_mixture_meV_per_atom": -5}, "notes_on_the_results": {"notes": ["Through its 5 P, Ta shares edges with 6 Ta and 6 Cr, and corners with 8 Ta (Ta–P–Ta 137 to 138°) and 8 Cr. Through its 4 P, Cr shares edges with 6 Ta and 2 Cr, and corners with 8 Ta and 8 Cr (Cr–P–Cr 98 to 131°).", "Another structure of this formula, one from OQMD in space group P-62m, lies 24 meV per atom above the crystal.", "The relaxed crystal is itself among the listed phases, one from the Materials Project, and the Materials Project or the COD lists a sample in its space group."]}, "run_times": {"relaxation_and_ground_state": ["r²SCAN single point, 2 runs (12 atoms): 11 s (60 k-points, spin-polarised) and 12 s (270 k-points, light settings) on 4 vCPUs (AMD EPYC).", "r²SCAN single point, 26 runs (spin-polarised): from 5 s (12 atoms, 288 k-points, light settings) to 72 s (48 atoms, 90 k-points, light settings) on 16 vCPUs, summing to 7.0 min.", "r²SCAN relaxation, 3 runs (spin-polarised): from 17 s (12 atoms, 270 k-points, 6 steps) to 56 s (24 atoms, 144 k-points, 7 steps) on 16 vCPUs (AMD EPYC), summing to 1.7 min.", "r²SCAN single point (12 atoms, 270 k-points, spin-polarised, light settings): 14 s on 16 vCPUs (AMD EPYC).", "r²SCAN single point with band energies (12 atoms, 540 k-points, bands at 256 k-points, spin-polarised): 17 s on 16 vCPUs (AMD EPYC).", "r²SCAN single point with density of states (12 atoms, 108 k-points, 864-point k-mesh for the density of states, spin-polarised): 10 s on 16 vCPUs (AMD EPYC).", "r²SCAN+SOC single point with density of states (12 atoms, 108 k-points, 864-point k-mesh for the density of states): 84 s on 16 vCPUs (AMD EPYC).", "Together these used 2.9 vCPU-hours."]}}